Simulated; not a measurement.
{"formula": "WCrP2", "space_group": "Pmc2_1", "property": "magnetic moments under pressure", "method": {"name": "r²SCAN, from cells of slightly less and more volume with the shape and atoms relaxed, at 0 K", "program": "dft", "known_error": "In our tests of r²SCAN on three strongly magnetic metals, the net moment's fall with pressure was within 12% of the measured one in two of them, but three times too small in YFe₂, and in 29 crystals whose d ln m/d ln V was 1 or more, another meta-GGA found no magnetic order in half, and typically differed by a factor of two in the rest."}, "notes": ["The values leave out spin–orbit coupling.", "The remaining notes are on the crystal's structure and ground state.", "r²SCAN puts the magnetic metals Cr, Fe and Co too low in energy beside many of their compounds, so one that has been made can seem unstable, most of all where that element is among its competing phases.", "r²SCAN can give a metal moments that are too large, or that the real one lacks, and can choose the wrong order."], "caution": "The crystal's structure or ground state is in some doubt; see the notes after the results.", "structure": {"cell": {"a": 3.215, "b": 6.143, "c": 5.561}, "sites": [["W", "2a", 0, 0.0537, 0], ["Cr", "2b", 0.5, 0.44, 0.0129], ["P", "2a", 0, 0.3263, 0.3175], ["P", "2b", 0.5, 0.1964, 0.6926]], "relaxed_in": "r²SCAN", "starting_structure": "a calculated one from the Materials Project"}, "values": {"log_moment_slope_with_log_volume": 3.49, "hydrostatic_bulk_modulus_GPa": 147}, "ground_state": {"method": "r²SCAN", "program": "dft", "energy_above_hull_meV_per_atom": 78, "magnetic_order": "antiferromagnetic"}, "notes_on_the_results": {"notes": ["With 2% less and more volume (steps of 0.02 in ln V), and the shape and atoms relaxed, in the same magnetic order, the pressure changes by +3.12 and −2.74 GPa, which is a bulk modulus of 147 GPa. Each 1% of volume changes a by 0.43%, b by 0.22% and c by 0.35%.", "The integral of the spin density's size, which is 0.60 μB per atom, changes by −6.94% when squeezed and by +7.00% when stretched, so d ln m/d ln V is 3.49.", "The remaining notes are on the crystal's structure and ground state.", "The crystal lies 78 meV per atom above another structure of this formula, one from our own calculations in space group P6_3/mmc.", "Against the structure on which the magnetic orders were first compared, the lowest one's relaxation strains the crystal by up to 1.9% and shifts atoms by up to 0.05 Å."]}, "run_times": {"this_property": ["r²SCAN relaxation in a fixed cell, 8 runs (16 atoms, 420 k-points, spin-polarised): from 43 s (2 steps) to 2.1 min (5 steps) on 16 vCPUs, summing to 9.2 min."]}}